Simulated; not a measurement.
{"material": "amorphous SiO₂/largely crystalline HfO₂ with an oxide layer of 75% Ce and 25% Nb", "family": "dipole layers between amorphous silica and largely crystalline hafnia", "design": {"dopant": "Nb", "codopant": "Ce", "share": 75}, "added_cations_1e14_per_cm2": {"Ce": 5.44, "Nb": 1.81}, "method": "Learned potentials made this structure. NEP89 quenched the two films, and PET-MAD relaxed them, and then, with every mass set to 25 u, melted the middle of the stack at 5000 K, held it at 3200 K for 4.5 ps, cooled it to 1400 K in 9 ps and then to 100 K, and relaxed it. r²SCAN at 500 eV (PAW, Γ point, dipole correction) then relaxed it for up to 12 steps, towards 0.12 eV/Å. Atoms tagged 0 stayed where the potentials put them, and those tagged 2 moved as one body. The undoped stacks' and crystalline oxides' values were calculated beforehand in the DFT code, with the same PAW files. A threshold shift is the vacuum step of a blank, which is the same stack with a layer of HfO₂, less this stack's.", "check_against_measurements": "This method missed its check: for six elements, differences between mean shifts were 0.32 V off, where 0.25 was allowed and predicting no change gives 0.44. That supports a large change's direction, and not its size. The other quantities are unchecked. No measured shift was compared for Ce. No measured shift was compared for Nb.", "limits": "There is no silicon channel, gate metal or fixed charge, and the layer was put at the interface by hand. The potentials have no explicit long-range electrostatics. PET-MAD's energies favour large dipoles more than r²SCAN's do, so it probably exaggerates differences between layers. The slab's free faces can set its gap. The melt's height is fixed by an assumed volume for each oxide, which the added thickness mostly repeats.", "note": "This is one small glass. Its step scatters from glass to glass by 0.6 to 1.2 V, depending on the layer, so only the mean of many is a prediction. A state's shares are as the DFT code divides it among the atoms, and another division would give other shares.", "zero_of_the_shifts": "The blank only adds HfO₂ to HfO₂, which should shift nothing, yet its vacuum step lies 0.26 ± 0.05 V from that of the stack with no layer, for an unknown cause. So the zero of these shifts is unsure by about that much, and those from the blank were mostly more negative than the measured ones.", "threshold_shift_of_all_cells_V": {"mean": -0.548, "standard_error": 0.058, "cells": 121, "mean_from_the_stack_with_no_layer": -0.285}, "r2SCAN": {"vacuum_step_hafnia_less_silica_eV": -1.356, "slab_gap_eV": 1.371, "highest_filled_state_shares": {"O": 0.95, "Si": 0.0, "Hf": 0.05, "Ce": 0.0, "Nb": 0.0}, "lowest_empty_state_shares": {"O": 0.03, "Si": 0.0, "Hf": 0.0, "Ce": 0.97, "Nb": 0.0}, "threshold_shift_V": -0.468, "largest_force_left_eV_per_angstrom": 0.184, "dopants": {"Ce": {"effective_coordination_number": 4.78, "oxygen_bond_angstrom": 2.199, "share_of_its_oxygens_on_Si": 0.46, "share_of_its_oxygens_on_Hf": 0.5}, "Nb": {"effective_coordination_number": 4.56, "oxygen_bond_angstrom": 1.916, "share_of_its_oxygens_on_Si": 0.22, "share_of_its_oxygens_on_Hf": 0.44}}, "Si_O_Si_bridges": 40, "oxygens_on_one_Si": 16, "O_O_bonds": 0}, "structure_from_the_learned_potentials": {"cell_angstrom": [10.5, 10.5, 29.0], "elements": "O Si O O O O O O Si Si O O O Si O O O Si O O Si O O O Si Si O Si Si Si Si O O O O O O Si Si O Si O Si O O O O O Si Si O O O Si O O O Si O O Si O Si O O Si Si O O O O O Hf O O O Hf O O O O O O O O O Hf O Hf O O O O O O O Hf O O O O O Hf O Hf O O O Hf O Hf Hf Hf O O O Hf O Hf Hf O O O Hf Hf O Hf O Hf O O Hf O O O Hf O Hf Hf Hf O Hf O O O O Ce O O O Ce O O Ce O O O O O O Ce O O O Ce O Nb Nb Ce", "tags": "1100001100011111010100011011000110001000100101011100010010010101011010002121112222112222121221221112211112122222121211112112212221221111121221111111111111111111111111111", "positions_angstrom": [[4.187, 9.346, 16.493], [0.887, 1.051, 9.142], [7.84, 9.416, 5.485], [8.157, 5.403, 7.274], [1.144, 0.239, 5.731], [3.814, 4.537, 5.472], [6.679, 8.774, 10.178], [6.629, 0.864, 9.579], [5.002, 1.686, 6.007], [2.759, 5.348, 6.434], [5.724, 2.92, 5.261], [3.511, 10.336, 12.119], [4.361, 9.92, 9.613], [3.109, 9.788, 10.643], [8.708, 5.911, 11.892], [4.864, 4.371, 12.234], [7.448, 3.324, 8.782], [9.977, 5.425, 11.011], [1.737, 1.59, 7.853], [2.633, 8.236, 10.8], [8.158, 5.497, 5.646], [0.932, 2.723, 5.533], [3.029, 6.828, 5.853], [9.404, 5.034, 9.548], [6.353, 2.497, 15.205], [9.995, 9.21, 8.537], [0.577, 6.613, 10.976], [1.47, 3.206, 11.381], [6.322, 9.556, 6.051], [4.019, 7.942, 6.469], [8.679, 4.283, 8.324], [4.97, 5.5, 9.89], [2.779, 3.954, 10.729], [1.177, 5.092, 6.333], [6.14, 9.698, 7.668], [0.122, 8.522, 5.488], [8.93, 4.084, 18.497], [4.744, 5.787, 8.331], [5.435, 4.437, 5.716], [9.903, 0.354, 8.586], [8.264, 8.803, 14.468], [5.652, 0.36, 5.39], [0.051, 3.935, 6.111], [2.501, 6.595, 12.827], [9.838, 3.474, 7.506], [5.096, 2.921, 9.948], [8.956, 8.503, 7.524], [1.823, 0.014, 9.962], [1.619, 7.524, 11.834], [6.187, 2.283, 8.936], [4.578, 7.365, 7.905], [5.369, 8.294, 5.637], [9.338, 4.465, 5.157], [0.674, 9.541, 14.047], [8.583, 6.984, 5.246], [2.973, 9.179, 6.378], [0.769, 2.233, 10.267], [1.333, 9.26, 6.335], [5.412, 1.902, 7.552], [8.0, 9.596, 13.071], [9.041, 8.372, 5.902], [7.98, 7.266, 14.006], [1.845, 1.586, 6.234], [5.686, 1.232, 14.45], [5.596, 4.886, 7.278], [4.416, 4.167, 10.705], [5.949, 9.9, 9.27], [3.397, 1.702, 5.824], [9.638, 8.688, 10.015], [3.217, 5.222, 8.017], [0.969, 8.95, 7.892], [6.674, 5.241, 5.017], [6.437, 7.722, 23.557], [4.427, 9.446, 20.218], [10.393, 5.984, 23.93], [1.834, 7.951, 19.072], [7.75, 2.362, 18.471], [3.786, 4.242, 18.259], [2.335, 9.48, 23.977], [5.14, 9.472, 23.926], [2.654, 4.225, 22.153], [10.434, 4.236, 21.967], [1.715, 6.704, 16.772], [9.348, 5.536, 16.475], [2.336, 5.974, 23.971], [7.91, 0.726, 22.166], [6.436, 0.723, 23.553], [7.582, 9.476, 23.983], [5.582, 7.941, 16.234], [10.44, 0.727, 21.97], [3.915, 2.53, 20.312], [10.386, 2.487, 23.921], [2.659, 0.725, 22.162], [4.348, 6.86, 17.909], [5.19, 7.717, 21.968], [7.912, 7.73, 22.172], [5.201, 0.825, 19.781], [1.243, 2.625, 19.846], [6.463, 8.293, 18.254], [5.183, 4.222, 21.961], [2.33, 2.479, 23.972], [0.176, 5.792, 14.327], [2.497, 5.99, 18.629], [0.084, 9.395, 17.424], [5.25, 4.173, 19.871], [10.442, 7.741, 21.977], [6.448, 2.551, 20.059], [7.906, 4.231, 22.16], [3.774, 5.974, 22.444], [7.577, 2.476, 23.972], [9.024, 5.98, 22.456], [1.186, 4.228, 23.55], [10.457, 4.183, 19.825], [5.189, 0.718, 21.966], [9.203, 5.945, 20.328], [5.139, 5.968, 23.922], [2.608, 2.301, 18.306], [9.24, 2.439, 20.375], [10.491, 7.588, 19.881], [7.938, 5.828, 18.321], [5.135, 2.475, 23.919], [9.622, 9.496, 20.209], [7.141, 2.084, 16.568], [1.192, 7.73, 23.56], [1.186, 0.729, 23.555], [3.923, 5.977, 20.292], [3.775, 9.475, 22.449], [7.582, 5.973, 23.981], [9.019, 2.48, 22.447], [6.492, 5.992, 19.815], [10.392, 9.488, 23.941], [3.77, 2.476, 22.442], [2.164, 4.165, 15.265], [5.37, 8.556, 14.278], [5.036, 3.502, 15.491], [0.066, 0.884, 19.824], [7.327, 3.518, 14.345], [6.432, 4.224, 23.549], [5.101, 4.965, 16.792], [9.028, 9.48, 22.461], [2.66, 7.728, 22.165], [5.21, 7.601, 19.692], [1.172, 5.817, 20.112], [6.421, 4.132, 18.125], [4.271, 1.29, 18.114], [1.977, 2.802, 12.907], [8.212, 8.186, 11.495], [2.03, 9.331, 14.901], [6.762, 6.158, 16.621], [7.427, 9.062, 15.847], [2.074, 9.316, 17.239], [0.21, 4.18, 11.727], [1.185, 4.402, 17.938], [8.416, 9.554, 17.888], [1.985, 1.728, 16.328], [10.202, 3.274, 15.15], [0.73, 8.668, 12.653], [0.578, 0.685, 13.942], [6.978, 0.398, 18.916], [4.497, 6.256, 15.333], [4.246, 10.175, 14.172], [9.836, 9.045, 14.831], [1.789, 0.468, 18.835], [9.129, 7.477, 18.376], [8.593, 5.192, 14.265], [9.388, 1.109, 18.207], [1.175, 2.351, 14.734], [0.68, 5.317, 16.069], [3.551, 5.043, 13.76]]}, "structure_after_r2SCAN": {"cell_angstrom": [10.5, 10.5, 29.0], "elements": "O Si O O O O O O Si Si O O O Si O O O Si O O Si O O O Si Si O Si Si Si Si O O O O O O Si Si O Si O Si O O O O O Si Si O O O Si O O O Si O O Si O Si O O Si Si O O O O O Hf O O O Hf O O O O O O O O O Hf O Hf O O O O O O O Hf O O O O O Hf O Hf O O O Hf O Hf Hf Hf O O O Hf O Hf Hf O O O Hf Hf O Hf O Hf O O Hf O O O Hf O Hf Hf Hf O Hf O O O O Ce O O O Ce O O Ce O O O O O O Ce O O O Ce O Nb Nb Ce", "tags": "1100001100011111010100011011000110001000100101011100010010010101011010002121112222112222121221221112211112122222121211112112212221221111121221111111111111111111111111111", "positions_angstrom": [[4.177, 9.179, 16.303], [0.86, 1.063, 9.109], [7.84, 9.416, 5.485], [8.157, 5.403, 7.274], [1.144, 0.239, 5.731], [3.814, 4.537, 5.472], [6.663, 8.765, 10.151], [6.618, 0.856, 9.584], [5.002, 1.686, 6.007], [2.759, 5.348, 6.434], [5.724, 2.92, 5.261], [3.408, 10.311, 12.082], [4.336, 9.906, 9.606], [3.052, 9.785, 10.596], [8.631, 5.803, 11.841], [4.924, 4.363, 12.196], [7.448, 3.324, 8.782], [9.944, 5.395, 11.001], [1.737, 1.59, 7.853], [2.502, 8.259, 10.732], [8.158, 5.497, 5.646], [0.932, 2.723, 5.533], [3.029, 6.828, 5.853], [9.415, 5.03, 9.53], [6.348, 2.328, 14.865], [9.995, 9.21, 8.537], [0.456, 6.648, 10.959], [1.476, 3.199, 11.295], [6.322, 9.556, 6.051], [4.019, 7.942, 6.469], [8.679, 4.283, 8.324], [5.001, 5.507, 9.881], [2.808, 4.017, 10.761], [1.177, 5.092, 6.333], [6.14, 9.698, 7.668], [0.122, 8.522, 5.488], [8.801, 3.927, 18.162], [4.744, 5.787, 8.331], [5.435, 4.437, 5.716], [9.903, 0.354, 8.586], [8.191, 8.805, 14.345], [5.652, 0.36, 5.39], [0.051, 3.935, 6.111], [2.428, 6.673, 12.761], [9.838, 3.474, 7.506], [5.077, 2.906, 9.911], [8.956, 8.503, 7.524], [1.788, 0.052, 9.949], [1.505, 7.565, 11.792], [6.194, 2.273, 8.924], [4.578, 7.365, 7.905], [5.369, 8.294, 5.637], [9.338, 4.465, 5.157], [0.548, 9.508, 14.05], [8.583, 6.984, 5.246], [2.973, 9.179, 6.378], [0.748, 2.294, 10.174], [1.333, 9.26, 6.335], [5.412, 1.902, 7.552], [8.041, 9.636, 12.965], [9.041, 8.372, 5.902], [7.975, 7.293, 13.799], [1.845, 1.586, 6.234], [5.742, 1.05, 14.092], [5.596, 4.886, 7.278], [4.463, 4.165, 10.674], [5.925, 9.902, 9.261], [3.397, 1.702, 5.824], [9.648, 8.695, 10.011], [3.217, 5.222, 8.017], [0.969, 8.95, 7.892], [6.674, 5.241, 5.017], [6.282, 7.524, 23.182], [4.309, 9.25, 19.779], [10.238, 5.786, 23.556], [1.957, 7.736, 18.89], [7.672, 2.19, 18.155], [3.701, 4.065, 17.908], [2.18, 9.282, 23.603], [4.985, 9.273, 23.552], [2.499, 4.027, 21.779], [10.279, 4.037, 21.592], [1.546, 6.585, 16.568], [9.227, 5.388, 16.207], [2.181, 5.776, 23.597], [7.755, 0.528, 21.791], [6.281, 0.525, 23.179], [7.427, 9.278, 23.608], [5.488, 7.723, 15.938], [10.286, 0.529, 21.595], [3.768, 2.348, 19.929], [10.231, 2.289, 23.546], [2.505, 0.527, 21.788], [4.265, 6.669, 17.562], [5.036, 7.519, 21.594], [7.757, 7.532, 21.798], [5.073, 0.638, 19.395], [1.053, 2.415, 19.508], [6.46, 7.955, 18.0], [5.028, 4.024, 21.586], [2.175, 2.281, 23.598], [0.107, 5.687, 14.099], [2.406, 5.772, 18.331], [0.12, 9.219, 17.97], [5.158, 3.983, 19.529], [10.287, 7.543, 21.603], [6.32, 2.347, 19.703], [7.751, 4.033, 21.786], [3.619, 5.776, 22.069], [7.422, 2.278, 23.597], [8.869, 5.782, 22.082], [1.031, 4.03, 23.175], [10.317, 3.998, 19.474], [5.034, 0.52, 21.591], [9.044, 5.823, 19.924], [4.984, 5.769, 23.548], [2.528, 2.211, 18.075], [9.089, 2.192, 19.977], [10.421, 7.519, 19.467], [7.809, 5.702, 18.074], [4.98, 2.277, 23.544], [9.266, 9.301, 19.971], [7.105, 1.926, 16.238], [1.037, 7.532, 23.186], [1.032, 0.53, 23.18], [3.799, 5.75, 19.941], [3.62, 9.277, 22.074], [7.427, 5.775, 23.606], [8.865, 2.282, 22.072], [6.353, 5.76, 19.552], [10.237, 9.29, 23.566], [3.615, 2.278, 22.068], [2.113, 4.05, 15.074], [5.222, 8.424, 14.029], [5.009, 3.298, 15.139], [-0.041, 0.593, 19.434], [7.328, 3.348, 14.022], [6.277, 4.026, 23.174], [5.022, 4.739, 16.446], [8.873, 9.282, 22.086], [2.506, 7.529, 21.79], [5.085, 7.384, 19.375], [0.995, 5.668, 19.723], [6.329, 3.975, 17.791], [4.18, 1.14, 17.725], [1.969, 2.675, 12.772], [8.205, 8.153, 11.444], [1.883, 9.296, 14.92], [6.686, 5.951, 16.223], [7.233, 8.988, 15.634], [2.159, 9.182, 17.245], [0.261, 4.197, 11.696], [1.106, 4.183, 17.632], [8.297, 9.358, 17.645], [1.895, 1.59, 16.118], [10.14, 3.2, 15.001], [0.58, 8.636, 12.658], [0.43, 0.617, 13.801], [6.845, 0.199, 18.548], [4.386, 6.07, 15.026], [4.157, 10.113, 14.102], [9.714, 9.057, 14.912], [1.863, 0.341, 18.672], [9.081, 7.292, 17.933], [8.435, 5.13, 14.126], [9.288, 0.902, 17.809], [1.093, 2.249, 14.571], [0.562, 5.175, 15.826], [3.356, 4.956, 13.498]]}, "run_times": ["melt and quench of 2 cells with the learned potential PET-MAD, 64 runs (169 atoms): 2,095 to 5,695 s each on 4 vCPUs (AMD EPYC, Intel Xeon).", "r²SCAN relaxation, 127 runs (169 atoms): 546 to 6,864 s each on 16 vCPUs (AMD EPYC, Intel Xeon).", "HSE06 single point, 4 runs (169 atoms): 672 to 1,962 s each on 16 vCPUs (AMD EPYC, Intel Xeon).", "r²SCAN relaxation, with no result as it passed its time limit: 21,604 s on 16 vCPUs (Intel Xeon)."]}